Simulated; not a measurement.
{"formula": "YRuRh", "space_group": "Imma", "property": "optical response and colour of a metal", "method": {"name": "r²SCAN", "program": "dft", "known_error": "In our tests on 21 metals, its reflectance near 633 nm missed the measured one by 4 percentage points in the median, but by 19 to 28 in copper, TiN and AuAl₂, and in an earlier test by 38 in VN."}, "notes": ["The spectrum is that of independent particles, without local fields or spin–orbit coupling. The free electrons' damping isn't calculated, but taken as 0.1 eV. The transitions between bands are smeared by 0.1 eV, and their lifetimes, which would smooth peaks and dips, are left out.", "A reflectance is a flat surface's at normal incidence, and the colour is that of its mirror reflection in daylight. They and ε are means over polarisations. The film is free-standing and has that mean ε, and the sunlight is AM1.5G. The sphere is far smaller than the wavelength, and a value for a range is a mean over photon energy.", "The lowest plasmon is taken as the first energy at which ε₁ rises through zero with an ε₂ under 2, or under 5 if that zero is sharp. The strongest peak of energy loss can lie far higher. Over 8 eV ε₁ often grazes zero, so the plasmon can be many eV wide, and another zero could have counted. Its energy hasn't been tested against measurement."], "structure": {"cell": {"a": 4.987, "b": 5.407, "c": 7.857}, "sites": [["Y", "4e", 0, 0.25, 0.6205], ["Ru", "4c", 0.25, 0.25, 0.25], ["Rh", "4a", 0, 0, 0]], "relaxed_in": "r²SCAN", "starting_structure": "a calculated one from the Alexandria database"}, "values": {"unscreened_plasma_energy_of_free_electrons_eV": 4.38, "least_unscreened_plasma_energy_over_polarisations_eV": 3.39, "polarisation_of_plasmon_and_onset": "along a", "lowest_plasmon_eV": 10.59, "interband_onset_eV": null, "reflectance_percent": {"450 nm": 61, "550 nm": 65, "633 nm": 68, "650 nm": 68}, "permittivity_at_633_nm": {"ε1": -11, "ε2": 32}, "interband_ε2": {"0.5 eV": 74, "0.75 eV": 50, "1 eV": 43, "1.25 eV": 49, "1.5 eV": 45, "2 eV": 30, "3 eV": 16, "5 eV": 8.1}, "plasmonic_quality_−ε1/ε2_at_633_nm": 0.35, "colour_CIELAB": {"L*": 85, "a*": 0, "b*": 3, "C*": 3}, "sunlight_absorbed_by_an_opaque_piece_percent": 34, "daylight_through_a_10_nm_film_percent": 15, "width_of_hyperbolic_range_eV": 0.0, "absorption_of_a_small_sphere_in_water_um2_per_um3": {"400 to 700 nm": 12, "700 to 1350 nm": 3.0}, "mean_interband_ε2_from_800_to_2500_nm": 49}, "ground_state": {"method": "r²SCAN", "program": "dft", "energy_above_hull_meV_per_atom": 43, "magnetic_order": "none"}, "notes_on_the_results": {"notes": ["The free electrons' plasma energy is 4.38 eV (5.4 along a, 3.4 along b and 4.1 along c). The plasmon is given for light polarised along a, where the crystal conducts best. That polarisation's ε₁ first rises through zero at 1.00 eV, but with an ε₂ of 45 that is too damped to count as a plasmon. The lowest zero that is sharp, or has little loss, is the plasmon at 10.59 eV.", "For light polarised along a, the ε₂ of the transitions between bands is already over 1 at 0.3 eV, the lowest energy that is looked at, so no onset is given. A clear window, in which it stays under 1 just above the plasmon, is looked for only where the plasmon lies under 5 eV.", "At 633 nm, depending on the polarisation, it reflects 67% along a, 69% along b and 66% along c, a contrast of 3 points.", "The absorption of a small sphere of it in water has no strong, clear peak between 0.5 and 5 eV, but rises to 66 μm² per μm³ by 5 eV. The sphere's plasmon needs ε₁ near −3.5 and a small ε₂.", "From 1.20 eV to 1.69 eV, ε₁ is negative for one polarisation and positive for another, and that is the widest of several such stretches. But to count as hyperbolic it has to be larger in size than ε₂ in both, and no such range is 0.05 eV wide. Within that stretch it comes nearest at 1.57 eV, where ε is −11 + 48i along a, 12 + 50i along b and −4.3 + 42i along c."]}, "run_times": {"this_property": ["r²SCAN single point with independent-particle optics (6 atoms, 576 k-points, 288-point k-mesh for the optics, 108 bands, k·p interpolation between the k-points): 68 s on 4 vCPUs (AMD EPYC)."]}}